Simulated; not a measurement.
{"formula": "Cs2HfBrCl5", "space_group": "I4mm", "property": "electric field gradients and quadrupole couplings", "method": {"name": "r²SCAN+rVV10", "program": "dft", "known_error": "In our tests on 74 crystals, 83 quadrupole couplings of various elements lay typically 10% from the measured ones, and within 25% four times in five, though small ones can be far off."}, "notes": ["The gradients are for atoms at rest. Vzz is the tensor's principal value of largest size. A coupling is the size of eQVzz/h, for the isotope's tabulated quadrupole moment Q (Stone, IAEA, INDC(NDS)-0833, 2021). A site's number counts its element's sites in the structure's order.", "Spin–orbit coupling is left out, which can move the gradients at and beside Hf. In our tests it moved some heavy elements' by next to nothing, and Bi's in Bi₂Se₃ by over half.", "The remaining notes are on the crystal's structure and ground state.", "The gap of a halide in r²SCAN+rVV10 is typically 25 to 35% too narrow, by our tests.", "With spin–orbit coupling a gap in r²SCAN+rVV10 is usually too narrow, so it needn't be nearer the real one than the gap without."], "values": {"sites": {"Cs": {"Vzz_1e21_V_per_m2": -1.36, "asymmetry": 0.05, "isotope": "133Cs", "quadrupole_coupling_size_MHz": 0.113, "highest_NQR_line_MHz": 0.024}, "Hf": {"Vzz_1e21_V_per_m2": 4.31, "asymmetry": 0.0, "isotope": "177Hf", "quadrupole_coupling_size_MHz": 351, "highest_NQR_line_MHz": 75.3}, "Br": {"Vzz_1e21_V_per_m2": 12.5, "asymmetry": 0.0, "isotope": "79Br", "quadrupole_coupling_size_MHz": 93.6, "highest_NQR_line_MHz": 46.8}, "Cl1": {"Vzz_1e21_V_per_m2": 5.28, "asymmetry": 0.0, "Vzz_axis": "along c (towards a neighbouring Hf)", "isotope": "35Cl", "quadrupole_coupling_size_MHz": 10.4, "highest_NQR_line_MHz": 5.22}, "Cl2": {"Vzz_1e21_V_per_m2": 5.08, "asymmetry": 0.01, "Vzz_axis": "at right angles to c (towards a neighbouring Hf)", "isotope": "35Cl", "quadrupole_coupling_size_MHz": 10.0, "highest_NQR_line_MHz": 5.02}}}, "structure": {"cell": {"a": 7.37, "c": 10.311}, "sites": [["Cs", "4b", 0, 0.5, 0], ["Hf", "2a", 0, 0, 0.2485], ["Br", "2a", 0, 0, 0.503], ["Cl", "2a", 0, 0, 0.0112], ["Cl", "8c", 0.2354, 0.2354, 0.2506]], "relaxed_in": "r²SCAN+rVV10", "starting_structure": "a calculated one from the Alexandria database"}, "ground_state": {"method": "r²SCAN+rVV10", "program": "dft", "energy_above_hull_meV_per_atom": 2, "magnetic_order": "none"}, "notes_on_the_results": {"notes": ["By Löwdin's projections, Cl1's p orbital along the axis of Vzz holds 1.74 electrons, and the two across it 1.82 each on average; Cl2's p orbital along the axis of Vzz holds 1.75 electrons, and the two across it 1.82 each on average. These counts move charge from anions to cations, so they compare only between sites with like neighbours, and to about 0.03 electron. In our tests an imbalance of under 0.2 electron followed the gradient poorly."]}, "run_times": {"this_property": ["r²SCAN+rVV10 single point with electric field gradients (9 atoms, 5×5×5 k-mesh): 26 s on 4 vCPUs (Intel Xeon).", "r²SCAN+rVV10 single point (9 atoms, 5×5×5 k-mesh): 23 s on 4 vCPUs (Intel Xeon).", "Together these used 3.3 vCPU-minutes."]}}